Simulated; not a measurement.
{"formula": "Sr2GeSe3", "space_group": "C2/c", "property": "phonon spectrum", "method": {"name": "harmonic phonons by finite displacements in r²SCAN+rVV10", "program": "Our DFT code for the forces and phonopy 4.13 for the interpolation, with our own scripts for the force constants and sums", "known_error": "In our tests of r²SCAN, 11 of 136 crystals with a measured structure had an imaginary mode, and in 7 crystals whose lowest mode was at 20i to 73i cm⁻¹, VASP's lay within 9 cm⁻¹ of it."}, "notes": ["The force constants are from frozen waves at 6 distinct wavevectors, on a superlattice that is at least 12 Å across.", "The LO–TO splitting is from Born charges and ε∞ found by perturbation theory in our DFT code with r²SCAN.", "The optical frequencies at Γ are without the shift of the longitudinal modes.", "The zone's boundary is listed only where a wave doubles the cell.", "The dispersion's lines are in the reciprocal axes of the conventional cell, and run from Γ up to the wave that doubles the primitive cell. A point with * is interpolated, which is least sure for the lowest branches, and can make a real mode imaginary. At ζ = 0 the longitudinal modes have their shift for that direction.", "A negative frequency is an imaginary one.", "Wavevectors q are in the reciprocal axes of the conventional cell.", "The remaining notes are on the crystal's structure and ground state.", "The gap in r²SCAN+rVV10 is typically 20 to 30% too narrow, by our tests."], "caution": "Some of these results are doubtful; see the notes after them.", "values": {"has_imaginary_modes": true, "most_imaginary_frequency_cm-1": -65, "most_imaginary_at": "Γ", "highest_frequency_cm-1": 221, "optical_frequencies_at_gamma_cm-1": [-65, -60, 59, 63, 65, 66, 77, 78, 88, 88, 95, 101, 102, 106, 110, 112, 124, 128, 130, 132, 135, 142, 151, 153, 158, 158, 160, 160, 164, 166, 171, 182, 187], "highest_longitudinal_frequency_at_gamma_cm-1": 221, "frequencies_at_zone_boundary_cm-1": {"q = (1, 0, 0)": [-64, -61, 42, 53, 53, 59, 63, 67, 68, 78, 79, 80, 89, 95, 96, 97, 99, 101, 110, 112, 128, 129, 132, 135, 153, 153, 154, 160, 163, 165, 165, 171, 182, 183, 187, 188], "q = (1/2, 1/2, 0)": [-58, -56, 56, 61, 63, 65, 68, 73, 77, 86, 91, 91, 94, 101, 117, 119, 119, 122, 123, 124, 125, 127, 131, 137, 141, 142, 145, 152, 155, 164, 165, 166, 171, 179, 207, 209], "q = (1/2, 1/2, 1/2)": [31, 40, 42, 47, 63, 64, 69, 73, 77, 81, 88, 91, 95, 103, 108, 111, 121, 121, 122, 124, 134, 135, 137, 138, 140, 141, 145, 147, 157, 158, 163, 167, 171, 177, 205, 208], "q = (1, 0, 1/2)": [33, 33, 42, 42, 45, 45, 57, 57, 58, 58, 78, 78, 85, 85, 89, 89, 111, 111, 123, 123, 132, 132, 138, 138, 155, 155, 156, 156, 158, 158, 165, 165, 169, 169, 185, 185], "q = (0, 0, 1/2)": [36, 36, 39, 39, 61, 61, 66, 66, 71, 71, 82, 82, 89, 89, 93, 93, 104, 104, 116, 116, 125, 125, 131, 131, 152, 152, 157, 157, 160, 160, 166, 166, 184, 184, 189, 189]}, "dispersion_cm-1": {"(ζ, 0, 0)": {"ζ = 0": [-65, -60, 0, 0, 0, 59, 63, 65, 67, 77, 78, 88, 88, 95, 102, 106, 110, 112, 124, 127, 130, 132, 135, 138, 142, 151, 153, 158, 158, 160, 164, 166, 171, 182, 187, 204], "ζ = 1/2*": [-63, -57, 26, 44, 53, 58, 62, 66, 66, 70, 75, 81, 81, 89, 92, 107, 110, 118, 119, 121, 124, 126, 131, 135, 152, 155, 156, 161, 162, 163, 164, 168, 168, 182, 187, 200], "ζ = 1": [-64, -61, 42, 53, 53, 59, 63, 67, 68, 78, 79, 80, 89, 95, 96, 97, 99, 101, 110, 112, 128, 129, 132, 135, 153, 153, 154, 160, 163, 165, 165, 171, 182, 183, 187, 188]}, "(0, ζ, 0)": {"ζ = 0": [-65, -60, 0, 0, 0, 59, 63, 65, 67, 78, 81, 88, 89, 95, 101, 102, 106, 110, 112, 124, 128, 130, 132, 136, 142, 151, 153, 158, 160, 160, 164, 166, 168, 171, 187, 221], "ζ = 1/2*": [-60, -55, 41, 49, 64, 65, 73, 83, 85, 86, 92, 94, 100, 104, 110, 112, 112, 114, 122, 125, 129, 132, 137, 140, 142, 144, 147, 149, 155, 157, 166, 166, 170, 183, 206, 209], "ζ = 1": [-64, -61, 42, 53, 53, 59, 63, 67, 68, 78, 79, 80, 89, 95, 96, 97, 99, 101, 110, 112, 128, 129, 132, 135, 153, 153, 154, 160, 163, 165, 165, 171, 182, 183, 187, 188]}, "(0, 0, ζ)": {"ζ = 0": [-60, 0, 0, 0, 48, 59, 63, 67, 72, 77, 78, 88, 88, 95, 102, 102, 110, 112, 124, 124, 128, 130, 132, 135, 142, 153, 158, 158, 158, 160, 162, 166, 171, 182, 187, 203], "ζ = 1/4*": [-42, 19, 27, 42, 46, 62, 64, 68, 75, 76, 77, 81, 88, 89, 97, 101, 104, 115, 117, 122, 125, 127, 134, 135, 145, 153, 157, 158, 160, 161, 164, 168, 176, 183, 186, 199], "ζ = 1/2": [36, 36, 39, 39, 61, 61, 66, 66, 71, 71, 82, 82, 89, 89, 93, 93, 104, 104, 116, 116, 125, 125, 131, 131, 152, 152, 157, 157, 160, 160, 166, 166, 184, 184, 189, 189]}}, "density_of_states": {"bin_width_cm-1": 20, "percent_of_modes": [0, 2, 7, 14, 12, 13, 15, 15, 11, 4, 3], "percent_imaginary": 4.1}, "mean_frequency_cm-1": null, "zero_point_energy_meV_per_atom": null, "vibrational_entropy_J_per_K_mol_atoms": null, "isochoric_heat_capacity_J_per_K_mol_atoms": null}, "structure": {"cell": {"a": 13.571, "b": 6.158, "c": 8.595, "beta": 108.47}, "sites": [["Sr", "8f", 0.1687, 0.0014, 0.0843], ["Ge", "4e", 0, 0.4674, 0.25], ["Se", "4e", 0, 0.0554, 0.25], ["Se", "8f", 0.1567, 0.499, 0.5785]], "relaxed_in": "r²SCAN+rVV10", "starting_structure": "a calculated one from the Alexandria database"}, "ground_state": {"method": "r²SCAN+rVV10", "program": "our DFT code", "energy_above_hull_meV_per_atom": 90, "magnetic_order": "none"}, "notes_on_the_results": {"notes": ["There are imaginary modes at 3 of the 6 wavevectors that were calculated. The lowest calculated mode is 65i cm⁻¹ at Γ. It has 79% of its kinetic energy on Ge and 18% on Se, and moves the atoms mostly along c. Ge moves furthest. So the crystal would distort at 0 K, unless zero-point motion prevents it. Heat can make such a structure stable, which harmonic phonons can't show.", "The sums over the modes don't count as values, since they need every mode to be real. With every imaginary mode, which is 4.1% of all, taken as a real one of the same size, the sums over the zone give a mean frequency of 115 cm⁻¹, a zero-point energy of 21.4 meV per atom, and at 298 K an entropy of 42.5 and a heat capacity of 24.2 J/(K·mol of atoms)."]}, "run_times": {"this_property": ["Our DFT code, r²SCAN+rVV10 single point, 86 runs: from 14 s (12 atoms, 96 k-points) to 66 s (24 atoms, 48 k-points) on 16 vCPUs, summing to 56 min.", "Our DFT code, r²SCAN DFPT permittivity and Born charges with their ground state (12 atoms, 50 k-points, 147-point k-mesh for the density and further k-points of its own for the field's response): 1.8 min on 16 vCPUs (Intel Xeon).", "phonopy, phonon spectrum and thermal properties from given force constants (12 atoms): 4 s on 4 vCPUs (AMD EPYC).", "phonopy, phonon density of states from given force constants (12 atoms): 3 s on 4 vCPUs (AMD EPYC).", "phonopy, phonon dispersion from given force constants (12 atoms): 2 s on 4 vCPUs (AMD EPYC).", "Together these used 15 vCPU-hours."]}}